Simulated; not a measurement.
{"formula": "Sr2Hf3S8", "space_group": "C2/m", "property": "refractive index and optical absorption", "method": {"name": "r²SCAN+rVV10 by independent particles, moved to HSE06's gap, without excitons, local fields, phonons or spin–orbit coupling", "program": "dft", "known_error": "In our tests on 54 crystals with direct gaps over 1.2 eV, it missed the refractive index measured below the gap by 3% on average, while Abbe numbers were about a quarter too high, and absorption near the edge was often only half the measured."}, "notes": ["The onsets share the error of HSE06's gap. In our tests on 150 semiconductors to which it gave 1 to 4 eV, HSE06 missed the measured gap by 0.3 eV on average, and was up to about 1 eV too narrow in ionic ones.", "The remaining notes are on the crystal's structure and ground state.", "The gap in r²SCAN+rVV10 is typically 20 to 30% too narrow, by our tests."], "values": {"refractive_index_at_long_wavelengths": 2.43, "electronic_permittivity": 5.92, "refractive_index_at_589_nm": 2.62, "refractive_index_at_589_nm_by_polarisation": {"nearly perpendicular to the bc plane": 2.52, "at 7° from c": 2.65, "along b": 2.7}, "birefringence_at_long_wavelengths": 0.115, "birefringence_at_589_nm": 0.178, "abbe_number": null, "onset_of_direct_absorption_at_1_per_μm_eV": 2.77, "onset_above_band_gap_eV": 0.19, "onset_of_direct_absorption_at_10_per_μm_eV": 3.36, "direct_absorption_at_589_nm_per_μm": 0, "efficiency_of_an_ideal_solar_cell_0.5_μm_thick_by_direct_absorption_percent": 7.3}, "structure": {"cell": {"a": 14.247, "b": 7.526, "c": 6.453, "beta": 108.59}, "sites": [["Sr", "4i", 0.2624, 0, 0.8335], ["Hf", "2a", 0, 0, 0], ["Hf", "4h", 0, 0.2627, 0.5], ["S", "4i", 0.1033, 0, 0.402], ["S", "4i", 0.3878, 0, 0.5468], ["S", "8j", 0.1049, 0.2332, 0.8981]], "relaxed_in": "r²SCAN+rVV10", "starting_structure": "a calculated one from the Alexandria database"}, "ground_state": {"method": "r²SCAN+rVV10", "program": "dft", "energy_above_hull_meV_per_atom": 33, "magnetic_order": "none"}, "notes_on_the_results": {"notes": ["Every transition is moved up by 0.59 eV, which makes the least direct gap 2.69 eV, as in HSE06. The band gap in HSE06 is 2.59 eV, and without phonons nothing is absorbed between the two.", "The transition across r²SCAN+rVV10's least direct gap, at Γ, is weak: its Kane energy 2|p|²/m is 0.25 eV, as a mean over polarisations. The first transition at that point whose mean Kane energy is 1 eV or more lies 0.90 eV higher.", "Some polarisation reaches 1 per μm at 2.72 eV, and at 2.96 eV all of them do, a spread of 0.24 eV. The first polarisation lies along b and the last at 43° from c, 90° apart.", "Up to 10 eV, the mean ε₂, smoothed, has peaks of 7.2 at 3.8 eV and 7.1 at 7.9 eV.", "The mean index rises by 0.1965 from 656 to 486 nm, for an Abbe number of 8.3, which doesn't count, since the crystal absorbs at or near those wavelengths.", "Sunlight (AM1.5G) offers 5.2 mA/cm² above the band gap of 2.59 eV, of which a film 500 nm thick on a mirror, with no reflection at its front, absorbs 3.5 by direct transitions. With only the radiative loss of a perfect absorber with that gap, a film's efficiency would be 7.3%."]}, "run_times": {"this_property": ["HSE06 single point with band energies (13 atoms, 30 k-points, bands at 9 k-points): 39 s on 16 vCPUs (AMD EPYC).", "r²SCAN+rVV10 single point with independent-particle optics, 2 runs (13 atoms, 60 k-points): 41 s (1 k-point for the optics, 49 empty bands) and 7.4 min (85 empty bands) on 4 vCPUs (AMD EPYC).", "Together these used 43 vCPU-minutes."]}}